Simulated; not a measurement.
{"formula": "La3Fe4Ga4", "space_group": "I-43m", "property": "orbital make-up of the electronic states", "method": {"name": "r²SCAN, with Löwdin's projections of the states", "program": "our DFT code", "known_error": "In our tests on 61 crystals, our DFT code and VASP agreed within 0.05 eV on a centre and 1 point on a share nine times in ten, but another choice of orbitals often changes a share by 10 to 60% of itself, and typically moves a centre by 0.1 eV, or by 0.3 for an early metal's d and 0.7 for a metal's p."}, "notes": ["Our DFT code projects the states on free atoms' orbitals, made orthogonal by Löwdin's method, and our own script averages over energy, so counts and shares are approximate.", "A shell's centre is the mean energy of the middle 80% of its filled states, over all its element's atoms, and its marks are the means around their 10% and 90% points. Its count includes its share of the bonds, so a formally empty shell has one too.", "Energies are from the Fermi level, and states are counted down to −12 eV, or −17 for La 5d, Ga 4s and Ga 4p. A shell may have gaps between its marks, so its centre is a mean and needn't be a level. Weight in a distant band can pull a mark far out, and the centre too.", "Densities of states are of both spins, and are converged to about 5%, except beside narrow peaks and in dips. Those at the Fermi level are averaged over about 0.1 eV, so beside a steep edge they take in its tail.", "The rest of the states lies in shells that aren't named, such as most elements' outer s, or in no orbital, as between the atoms. Most metals' empty p shells aren't projected on, so their neighbours' counts and shares take in part of that weight.", "The d shell of La is wide enough to take in part of the neighbours' states, so its weight in the filled states and at the Fermi level can be too high.", "The f shell of La is empty in the free atom, so its count is mixed in from other states, and its weight in the filled states and at the Fermi level depends much on the projection.", "The remaining notes are on the crystal's structure and ground state.", "r²SCAN puts the magnetic metals Cr, Fe and Co too low in energy beside many of their compounds, so one that has been made can seem unstable, most of all where that element is among its competing phases.", "A non-collinear magnetic order, of which none was calculated, may be lower.", "r²SCAN can give a metal moments that are too large, or that the real one lacks, and can choose the wrong order."], "caution": "The crystal's structure or ground state is in some doubt; see the notes after the results.", "structure": {"cell": {"a": 7.679}, "sites": [["La", "6b", 0, 0.5, 0.5], ["Fe", "8c", 0.1145, 0.1145, 0.1145], ["Ga", "8c", 0.3003, 0.3003, 0.3003]], "relaxed_in": "r²SCAN", "starting_structure": "a calculated one from the Alexandria database"}, "values": {"filled_shells": {"La 5d": {"electrons_per_atom": 2.2, "centre_eV": -2.07, "lower_mark_eV": -6.2, "upper_mark_eV": -0.3}, "La 4f": {"electrons_per_atom": 0.2, "centre_eV": -1.29, "lower_mark_eV": -4.0, "upper_mark_eV": -0.2}, "Fe 3d": {"electrons_per_atom": 6.6, "centre_eV": -2.7, "lower_mark_eV": -4.3, "upper_mark_eV": -0.7}, "Ga 4s": {"electrons_per_atom": 1.3, "centre_eV": -6.36, "lower_mark_eV": -7.6, "upper_mark_eV": -3.0}, "Ga 4p": {"electrons_per_atom": 2.4, "centre_eV": -1.98, "lower_mark_eV": -4.5, "upper_mark_eV": -0.4}}, "states_at_the_fermi_level_per_eV_per_atom": 0.47, "mean_states_per_eV_per_atom_in_ranges_from_the_fermi_level": {"−1.5 to 0 eV": 0.88, "−0.3 to 0 eV": 0.81, "0 to 0.3 eV": 0.54, "0 to 1.5 eV": 0.76}, "shares_at_the_fermi_level_percent": {"Fe 3d": 39, "La 5d": 31, "Ga 4p": 22, "La 4f": 3, "Ga 4s": 1, "the rest": 5}, "states_at_the_fermi_level_per_eV_per_atom_of_its_element": {"La 5d": 0.53, "La 4f": 0.053, "Fe 3d": 0.51, "Ga 4s": 0.011, "Ga 4p": 0.28}}, "ground_state": {"method": "r²SCAN", "program": "our DFT code", "energy_above_hull_meV_per_atom": 159, "magnetic_order": "antiferromagnetic"}, "notes_on_the_results": {"notes": ["Within 1.5 eV of the Fermi level the density of states, per eV and atom and averaged over about 0.1 eV, is highest (1.10) at the upper end of that range. Within 1.5 eV of the Fermi level it is lowest (0.46) at +0.05 eV.", "The remaining notes are on the crystal's structure and ground state.", "In its magnetic order, a distortion strains the crystal by up to 0.8% and shifts atoms by up to 0.09 Å, which is averaged out in the structure that is given."]}, "run_times": {"this_property": ["Our DFT code, r²SCAN single point with density of states (22 atoms, 144 k-points, 726-point k-mesh for the density of states, spin-polarised): 8.2 min on 16 vCPUs (AMD EPYC)."]}}